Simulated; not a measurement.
{"formula": "Rb2LiHg3F12", "space_group": "R-3", "property": "refractive index and optical absorption", "method": {"name": "r²SCAN by independent particles, moved to HSE06's gap, without excitons, local fields, phonons or spin–orbit coupling", "program": "dft", "known_error": "We have no test on magnets, and in our tests on 54 other crystals with direct gaps over 1.2 eV, it missed the refractive index measured below the gap by 3% on average."}, "notes": ["In a magnet one shift for all transitions is crude, and those within an ion's own shell, which colour many such crystals, are missing. If p, d or f levels of Hg form a band edge, spin–orbit coupling mixes them, which can brighten a weak or forbidden transition, though not one that parity forbids.", "The onsets share the error of HSE06's gap. We have no test on such magnets, and in our tests on 44 magnetic insulators of 3d metals HSE06 missed the measured gap by 0.7 eV on average.", "The remaining notes are on the crystal's structure and ground state.", "r²SCAN can choose the wrong magnetic order, or give one to a crystal that really has none."], "caution": "The crystal's structure or ground state is in some doubt; see the notes after the results.", "structure": {"cell": {"a": 7.67, "c": 16.686}, "sites": [["Rb", "6c", 0, 0, 0.3726], ["Li", "3a", 0, 0, 0], ["Hg", "9d", 0.5, 0, 0.5], ["F", "18f", 0.0369, 0.2242, 0.0749], ["F", "18f", 0.075, 0.4903, 0.9045]], "relaxed_in": "r²SCAN", "starting_structure": "a calculated one from the Alexandria database"}, "values": {"refractive_index_at_long_wavelengths": 1.73, "electronic_permittivity": 3.01, "refractive_index_at_589_nm": 1.81, "refractive_index_at_589_nm_by_polarisation": {"across c": 1.78, "along c": 1.88}, "birefringence_at_long_wavelengths": 0.087, "birefringence_at_589_nm": 0.103, "abbe_number": null, "onset_of_direct_absorption_at_1_per_μm_eV": 3.28, "onset_above_band_gap_eV": 1.07, "onset_of_direct_absorption_at_10_per_μm_eV": 3.51, "direct_absorption_at_589_nm_per_μm": 0, "efficiency_of_an_ideal_solar_cell_0.5_μm_thick_by_direct_absorption_percent": 1.5}, "ground_state": {"method": "r²SCAN", "program": "dft", "energy_above_hull_meV_per_atom": 0, "magnetic_order": "ferromagnetic", "kind_of_order_is_decided_in_this_method": false}, "notes_on_the_results": {"notes": ["Every transition is moved up by 1.30 eV, which makes the least direct gap 3.23 eV, as in HSE06. The band gap in HSE06 is 2.21 eV, and without a phonon or the flip of a spin nothing is absorbed between the two.", "The transition across r²SCAN's least direct gap, at Γ, is forbidden or nearly so: its Kane energy 2|p|²/m is under 0.01 eV. The first transition at that point whose mean Kane energy is 1 eV or more lies 2.15 eV higher.", "Up to 10 eV, the mean ε₂, smoothed by 0.1 eV, has peaks of 2.8 at 3.8 eV, 4.1 at 5.2 eV and 1.2 at 9.2 eV.", "The mean index rises by 0.0746 from 656 to 486 nm, for an Abbe number of 10.9, which doesn't count, since with the flip of a spin the crystal could absorb some of that light across its band gap.", "The mean indices, the absorption, its onsets and the efficiency are from n and k averaged over the three principal polarisations, whose permittivities are the eigenvalues of the complex tensor. The electronic permittivity is the mean of those eigenvalues in the static limit, and so needn't be the mean index squared.", "Sunlight (AM1.5G) offers 10.4 mA/cm² above the band gap of 2.21 eV, of which a film 500 nm thick on a mirror, with no reflection at its front, absorbs 0.9 by direct transitions. With only the radiative loss of a perfect absorber with that gap, a film's efficiency would be 1.5%.", "At photon energies where a polarisation has a negative ε₁ and an ε₂ under 0.05, it reflects light and hardly absorbs it, so its k counts as zero in the absorption, the onsets and the efficiency.", "The remaining notes are on the crystal's structure and ground state.", "The crystal's relaxation began in space group R-3m with 18 atoms in the primitive cell, and didn't keep that symmetry.", "The magnetic order is undecided, since the lowest states are too close to rank with confidence.", "At its size, the gap in r²SCAN is typically 20 to 40% too narrow, by our tests, and can be under half the real one."]}, "run_times": {"this_property": ["HSE06 single point with band energies (18 atoms, 3×3×3 k-mesh, bands at 9 k-points, spin-polarised): 67 s on 16 vCPUs (Intel Xeon).", "r²SCAN single point with independent-particle optics, 2 runs (18 atoms, 120 k-points, spin-polarised): 3.1 min (1 k-point for the optics, 27 empty bands) and 51 min (59 empty bands, k·p interpolation between the k-points) on 4 vCPUs (Intel Xeon).", "Together these used 3.9 vCPU-hours."]}}